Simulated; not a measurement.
{"formula": "BaRhGa", "space_group": "P4/nmm", "property": "Bader charges", "method": {"name": "r²SCAN+rVV10, with Bader's analysis of the density", "program": "our DFT code", "known_error": "In our tests on over 100 crystals, our DFT code's and VASP's mean charges of an element differed by 0.01 e in the median, and by about 0.3 e at most, in perchlorates, where our DFT code's match a calculation with all the electrons."}, "notes": ["A Bader charge is not an oxidation state: in a salt it's usually smaller, and in an alloy it also counts how the atoms share the space.", "Our own script averages the atoms' charges, and gives any maximum of the density on a bond between two like atoms of a non-metal or metalloid to those atoms.", "Electrons between the atoms, as in an electride, count as an atom's unless the density has a maximum there."], "caution": "The crystal's structure or ground state is in some doubt; see the notes after the results.", "structure": {"origin_choice": 2, "cell": {"a": 4.444, "c": 8.001}, "sites": [["Ba", "2c", 0.25, 0.25, 0.3025], ["Rh", "2a", 0.75, 0.25, 0], ["Ga", "2c", 0.25, 0.25, 0.854]], "relaxed_in": "r²SCAN+rVV10", "starting_structure": "a calculated one from the Open Quantum Materials Database"}, "values": {"mean_charges_e": {"Ba": 1.11, "Rh": -0.81, "Ga": -0.31}, "mean_basin_volumes_Å3": {"Ba": 32.6, "Rh": 20.9, "Ga": 25.5}}, "ground_state": {"method": "r²SCAN+rVV10", "program": "our DFT code", "energy_above_hull_meV_per_atom": 0, "magnetic_order": "none"}, "notes_on_the_results": {"notes": ["The remaining notes are on the crystal's structure and ground state.", "The ground state's bands, in r²SCAN+rVV10, touch or overlap only slightly, and that functional can close a real gap."]}, "run_times": {"this_property": ["Our DFT code, r²SCAN+rVV10 single point with Bader charges (6 atoms, 576 k-points): 21 s on 4 vCPUs (AMD EPYC)."]}}